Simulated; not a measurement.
{"formula": "Bi3(TeO6)(BO3)", "space_group": "P6_3", "property": "point defect", "of": {"defect": "N on O's site", "site": ["O", "6c", 0.1249, 0.5842, 0.7161]}, "method": {"name": "r²SCAN supercell at one k-point, searched from several starting structures in PBEsol, corrected for its size, and set against HSE06's band edges", "program": "VASP 6.6.1, with our DFT code for the band edges and the permittivity, and pydefect 0.10.1 for the correction", "known_error": "Twenty-four acceptors' levels were 0.26 eV from measured ones on average, and mostly too deep, and localised holes were up to 0.8 eV too deep; formation energies were 0.5 eV off for Schottky and Frenkel pairs, nearly all in halides, and a like calculation of neutral oxygen vacancies was 0.8 eV off."}, "notes": ["N₂ and O₂ are taken as no richer than at 1000 K and 1 bar, and all else is at 0 K.", "Only the nearest neighbours are listed, so longer bonds may be left out. In such a compound of Bi, HSE06's gap may be too wide as well as too narrow, and the levels' depths err with it. The edges' error also passes into the formation energies of charged states, and of those with a shallow or localised carrier.", "The remaining notes are on the crystal's structure and ground state.", "With spin–orbit coupling a gap in r²SCAN is usually too narrow, so it needn't be nearer the real one than the gap without."], "caution": "Some of these results are doubtful; see the notes after them.", "values": {"host_band_gap_eV": 4.03, "stable_charges": [3, 2, 0, -1], "transition_levels": [{"charges": "+3/+2", "above_valence_band_eV": 0.67, "below_conduction_band_eV": 3.36}, {"charges": "+2/0", "above_valence_band_eV": null, "below_conduction_band_eV": null}, {"charges": "0/-1", "above_valence_band_eV": 1.2, "below_conduction_band_eV": 2.83, "kind": "hole localised at the defect"}], "formation_energy_with_fermi_level_at_valence_band_top_eV": {"+3": 1.55, "+2": 2.22, "+1": 3.18, "0": 3.93, "-1": 5.13}, "formation_energy_with_fermi_level_in_mid_gap_eV": 3.12, "growth_for_these_energies": {"favours_the_defect": "most", "chemical_potentials_from_elements_at_0_K_eV": {"N": -1.03, "O": -1.66}, "in_equilibrium_with": ["N₂ gas at 1000 K and 1 bar", "solid Bi₄O₃(BO₃)₂ from the Materials Project", "solid Bi₃B₅O₁₂ from the Materials Project", "solid Bi₂O₂(TeO₃) from the Materials Project"]}, "unpaired_electrons": {"+3": 0, "+2": 1, "0": 1, "-1": 0}, "capture_of_a_carrier": {"charge_before": 0, "captures": "electron", "zero_phonon_line_eV": 2.83, "relaxation_energy_eV": 0.96, "mean_phonon_energy_meV": 45, "huang_rhys_factor": 21.3, "classical_barrier_to_nonradiative_capture_eV": 0.91, "emission_peak_if_radiative_eV": 1.87, "emission_width_at_300_K_eV": 0.59}}, "structure": {"cell": {"a": 8.798, "c": 5.87}, "sites": [["Bi", "6c", 0.0491, 0.3466, 0], ["B", "2a", 0, 0, 0.1851], ["Te", "2b", "1/3", "2/3", 0.5275], ["O", "6c", 0.079, 0.1799, 0.6798], ["O", "6c", 0.1249, 0.5842, 0.7161], ["O", "6c", 0.2141, 0.7538, 0.3395]], "relaxed_in": "r²SCAN", "starting_structure": "a measured one from the Crystallography Open Database"}, "ground_state": {"method": "r²SCAN", "program": "our DFT code", "energy_above_hull_meV_per_atom": 0, "magnetic_order": "none"}, "notes_on_the_results": {"notes": ["Charges from +3 to −1 were calculated, in a supercell of 84 atoms whose images lie 10.6 Å apart. There, at one mean-value k-point, away from Γ, VASP relaxed 19 defect structures with PBEsol, and then, with r²SCAN, the best at each charge that the defect held. A relaxation stops, often at its first step in the second functional, once it is predicted to gain under 4 meV more in the first or 8 meV in the second, and that gain is counted. One that runs out of steps may have up to 50 meV left. The size correction (after Kumagai and Oba) uses a static permittivity of 18 to 44 by axis. Of three sites it is on the one that is lowest at a charge of −1, by 0.23 and 0.26 eV in PBEsol. Its other charges were started only there, and on another site its levels may differ.", "Aligned by the mean electrostatic potential, HSE06's valence-band top lies 0.51 eV below r²SCAN's, and its conduction-band bottom 0.21 eV above r²SCAN's, whose gap is 3.31 eV with the supercell's settings. These values leave out spin–orbit coupling, which narrows the ground state's gap by 0.45 eV. Unless it is said below, a deep level stays put while those edges move, so its depth changes by that edge's shift.", "The level (+2/0) isn't settled, since if the localised hole comes out too deep, it comes out too near the valence band. The crossing (+2/−1) doesn't depend on that, and lies 0.97 eV above the valence-band top. At the level (0/−1) the hole is localised on a single N (one with 2 Bi and 1 Te neighbours). Its energy is taken from the orbital that it empties, in the distorted cell with that orbital filled, since r²SCAN would spread it out, and moves with the valence-band top from r²SCAN to HSE06.", "At a charge of −1, it has 1 Te at 1.98 Å and 2 Bi at 2.23 to 2.28 Å, where O had 1 Te at 1.95 Å and 1 Bi at 2.29 Å. At a charge of +2, with one unpaired electron and 92% of the atoms' spin on one N and one O, it has 1 O at 1.33 Å, 1 Te at 2.02 Å and 1 Bi at 2.44 Å, where O had 1 Te at 1.95 Å and 1 Bi at 2.29 Å, and lies 1.1 Å off the site. At a charge of +3, it has 1 O at 1.22 Å and 1 Te at 2.13 Å, where O had 1 Te at 1.95 Å and 1 Bi at 2.29 Å (of which 1 Bi is now 2.62 Å away), and lies 1.3 Å off the site, and one Bi atom has moved 0.9 Å away from the defect's site. At a charge of 0 the defect has the localised hole. 70% of its orbital is on one N. The N's bond to Te, of 1.98 Å, lengthens by 0.04 Å, and its 2 bonds to Bi, of 2.23 to 2.28 Å, lengthen by between 0.09 and 0.19 Å.", "At a charge of 0 the defect can capture an electron from the conduction-band bottom, which frees 2.83 eV. The atoms then move, by 4.4 amu^½ Å in mass-weighted distance, and give 0.96 eV to phonons, so the emission peaks at 1.87 eV. Of that relaxation, 0.31 eV is the correction for the cell's size, mostly for the ions' polarisation beyond it. The motion and its forces are only those within the cell. By the forces that set off that motion, the phonons' mean energy is 45 meV, and so the Huang–Rhys factor is 21. That makes the band 0.49 eV wide at half its height in the cold, and 0.59 eV at 300 K. The two states' parabolas cross 0.91 eV up, which is the classical barrier to capture without light. Any error in HSE06's gap passes into these energies. Stiff modes rule the phonons' mean energy, so the Huang–Rhys factor is a lower bound. The electron is taken from its band's edge, though by this method it first traps itself in this crystal, by 0.74 eV, which would lower the zero-phonon line by as much. In our tests in GaN, this method's emission peaks were 0.15 to 0.9 eV too low.", "By this method a hole also traps itself in the perfect crystal, by 0.33 eV, so no more than the rest of its depth binds it to the defect.", "These numbers aren't settled, and are only for information. Counted from the valence-band top, the runs put the level (+2/0) at 0.86 eV.", "The remaining notes are on the crystal's structure and ground state.", "Without spin–orbit coupling, a wide gap in r²SCAN of an oxide of Bi is typically within about 10% of the measured edge of absorption."]}, "run_times": {"this_property": ["Our DFT code, HSE06 single point with band energies (28 atoms, 36 k-points, bands at 4 k-points): 3.6 min on 16 vCPUs (AMD EPYC).", "Our DFT code, r²SCAN single point with band energies (28 atoms, 80 k-points, bands at 4 k-points): 34 s on 4 vCPUs (AMD EPYC).", "Our DFT code, r²SCAN DFPT Γ-point phonons, permittivity and Born charges with their ground state (28 atoms, 36 k-points, further k-points of its own for the field's response): 1.8 min on 16 vCPUs (AMD EPYC).", "pydefect, finite-size charge corrections, 27 runs: 2 to 7 s each on 4 vCPUs, summing to 86 s.", "Its runs, timed or not, include those on the perfect crystal, and any on an element, but not those behind its hull of competing phases."]}}